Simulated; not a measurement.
{"formula": "CuAl2Si2O7F2", "space_group": "Pnma", "property": "magnetic ground state among collinear orders", "method": {"name": "r²SCAN", "program": "dft", "known_error": "On insulators without a U in our tests, it told rightly whether a magnet has a net moment or is an antiferromagnet in 124 of 135, missed measured ordered moments by 0.4 μB on average, and gave an order to 9 of 22 that really have none. Its competing phases and elements may have used one too. Put on one zero, their energies agreed within 0.13 meV per atom in nine of ten, but about one magnetic run in fifty ended in another state."}, "notes": ["The moments are spins alone, and a site's is that within a sphere whose radius is about 0.4 of its atom's shortest bond.", "A label such as O3 counts that element's sites, in the structure's order."], "caution": "Some of these results are doubtful; see the notes after them.", "values": {"magnetic_order": "antiferromagnetic", "kind_of_order_is_decided_in_this_method": true, "net_moment_μB_per_formula_unit": 0.0, "site_moments_μB": {"Cu": [0.71, -0.71], "O3": [0.06, -0.06], "O4": [0.06, -0.06]}, "list_of_orders": [{"order": "spins opposed in all of the Cu–Cu pairs at 4.56 Å, all at 4.76 Å and half at 7.60 Å", "energy_meV_per_magnetic_atom": -2.6}, {"order": "the ground state's order (spins opposed in all of the Cu–Cu pairs at 4.56 Å, none at 4.76 Å and all at 7.60 Å)", "energy_meV_per_magnetic_atom": -2.6}, {"order": "spins opposed in all of the Cu–Cu pairs at 4.56 Å, none at 4.76 Å and half at 7.60 Å", "energy_meV_per_magnetic_atom": -2.6}, {"order": "spins opposed in all of the Cu–Cu pairs at 4.56 Å, none at 4.76 Å and none at 7.60 Å", "energy_meV_per_magnetic_atom": -2.6}, {"order": "parallel spins", "energy_meV_per_magnetic_atom": 0}]}, "structure": {"cell": {"a": 8.866, "b": 14.056, "c": 4.757}, "sites": [["Cu", "4c", 0.1449, 0.25, 0.1381], ["Al", "8d", 0.1312, 0.0498, 0.0957], ["Si", "8d", 0.0616, 0.6464, 0.4044], ["O", "4c", 0.4753, 0.25, 0.7564], ["O", "8d", 0.0134, 0.5582, 0.2001], ["O", "8d", 0.0343, 0.1438, 0.3043], ["O", "8d", 0.2425, 0.6464, 0.4666], ["F", "8d", 0.2463, 0.5316, 0.8952]], "relaxed_in": "r²SCAN", "starting_structure": "a calculated one from the Materials Project"}, "ground_state": {"method": "r²SCAN", "program": "dft", "energy_above_hull_meV_per_atom": 7}, "notes_on_the_results": {"notes": ["By their coarse meshes of k-points, the list's energies can be several meV off.", "Spins are opposed in all of the Cu–Cu pairs at 4.56 Å and in none at 4.76 Å. The spins form alternating (011) layers, 1.0 to 3.5 Å apart.", "This is the lowest state found from 15 collinear starts. The list's distances and energies, per Cu, are from rougher runs with fewer k-points, on the structure relaxed from parallel spins. With the full k-points, and relaxed only where that promised a gain, this state lies 2.6 meV per Cu below parallel spins. Relaxing this order promised next to no gain, so its structure is the one to which the parallel start relaxed. The list leaves out further states, from −1.3 up.", "Without a U, the gap in r²SCAN of a compound with moments on an open d shell can be several times too narrow."]}}